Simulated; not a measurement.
{"formula": "Ba3Ag4Ge4", "space_group": "Immm", "property": "Bader charges", "method": {"name": "r²SCAN, with Bader's analysis of the density", "program": "our DFT code", "known_error": "In our tests on over 100 crystals, our DFT code's and VASP's mean charges of an element differed by 0.01 e in the median, and by about 0.3 e at most, in perchlorates, where our DFT code's match a calculation with all the electrons."}, "notes": ["Sites are numbered by element in the order of the structure's list, and are given only where an element's atoms differ by 0.05 e or more.", "A Bader charge is not an oxidation state: in a salt it's usually smaller, and in an alloy it also counts how the atoms share the space.", "Our own script averages the atoms' charges, and gives any maximum of the density on a bond between two like atoms of a non-metal or metalloid to those atoms.", "Electrons between the atoms, as in an electride, count as an atom's unless the density has a maximum there."], "values": {"mean_charges_e": {"Ba": 1.29, "Ag": -0.38, "Ge": -0.58}, "charges_of_unlike_sites_e": {"Ag1": -0.29, "Ag2": -0.48, "Ge1": -0.71, "Ge2": -0.45}, "mean_basin_volumes_Å3": {"Ba": 27.6, "Ag": 24.6, "Ge": 26.4}}, "structure": {"cell": {"a": 4.63, "b": 4.691, "c": 26.411}, "sites": [["Ba", "2a", 0, 0, 0], ["Ba", "4j", 0.5, 0, 0.1504], ["Ag", "4i", 0, 0, 0.2496], ["Ag", "4j", 0.5, 0, 0.4026], ["Ge", "4i", 0, 0, 0.4534], ["Ge", "4j", 0.5, 0, 0.3018]], "relaxed_in": "r²SCAN", "starting_structure": "a calculated one from the Alexandria database"}, "ground_state": {"method": "r²SCAN", "program": "our DFT code", "energy_above_hull_meV_per_atom": 66, "magnetic_order": "none"}, "run_times": {"this_property": ["Our DFT code, r²SCAN single point with Bader charges (11 atoms, 324 k-points): 61 s on 4 vCPUs (AMD EPYC)."]}}